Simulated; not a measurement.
{"formula": "InCl3", "space_group": "C2/m", "property": "relaxed structure and ground state", "method": {"name": "RPBE", "program": "dft", "in_general": "The crystal is relaxed with density functional theory in a plane-wave PAW code, using RPBE, a GGA functional, with spin. DFT starts from a learned potential's guess (PET-MAD or PET-OMat) where that lies near the starting structure, and from the starting structure too where the guess goes far. A few collinear magnetic orders are tried wherever a moment survives, and the relaxation keeps the starting symmetry unless such an order lowers it. All this is at 0 K, for perfectly ordered crystals, without zero-point energy, spin–orbit coupling, a Hubbard U or long-range dispersion forces."}, "caution": "Some of these results are doubtful; see the notes after them.", "values": {"volume_Å3_per_atom": 35.73, "density_g_per_cm3": 2.57, "formation_energy_eV_per_atom": -1.101, "band_gap_eV": 3.48, "least_direct_gap_eV": 3.53, "magnetic_order": "none"}, "structure": {"cell": {"a": 6.712, "b": 11.622, "c": 7.632, "beta": 106.19}, "sites": [["In", "4g", 0, 0.1667, 0], ["Cl", "4i", 0.1959, 0, 0.2013], ["Cl", "8j", 0.2525, 0.1838, 0.799]], "relaxed_in": "RPBE", "starting_structure": "a calculated one from the Materials Cloud three-dimensional crystals database, as copied in the data set Massive Atomic Diversity", "before_relaxation": {"space_group": "C2/m", "cell": {"a": 6.454, "b": 11.174, "c": 6.597, "beta": 108.52}, "sites": [["In", "4g", 0, 0.1666, 0], ["Cl", "4i", 0.2167, 0, 0.2319], ["Cl", "8j", 0.2466, 0.1786, 0.7694]]}}, "notes_on_the_results": {"notes": ["Relaxed InCl₃: space group C2/m, 8 atoms in the primitive cell, 35.73 Å³ per atom, 2.57 g/cm³", "Neighbours: In has 6 Cl at 2.59 Å [InCl₆ octahedron, angles 83 to 96°]. Cl1 has 2 In at 2.59 Å (97° apart). Cl2 has 2 In at 2.59 Å (97° apart). The shortest In–In distance is 3.87 Å.", "The strongest bonds, judged by their lengths, form layers, and the shortest contact between those is Cl–Cl at 4.81 Å.", "Formation energy: −1.101 eV per atom, from tetragonal In (space group I4/mmm) and Cl₂ molecules.", "Magnetism: no moments survive from a start with parallel spins.", "Band gap (RPBE): 3.48 eV, indirect, from a point near k = (0.16, 1, −0.19) to Γ. The least direct gap is 3.53 eV, at Γ. Here k is in the reciprocal axes of the conventional cell."], "on_the_method": {"caveats": ["Its layers, chains or molecules are all but unbound in this functional, so its volume probably depends on where the relaxation stopped."]}}, "run_times": {"this_calculation": ["RPBE single point (8 atoms, 36 k-points, spin-polarised): 7 s on 4 vCPUs (Intel Xeon).", "RPBE relaxation, 2 runs (8 atoms): 5 s (32 k-points, 2 steps) and 13 s (36 k-points, 8 steps) on 4 vCPUs (Intel Xeon).", "RPBE relaxation (8 atoms, 180 k-points, 2 steps): 5 s on 16 vCPUs (AMD EPYC).", "RPBE single point with band energies, 4 runs (8 atoms, 32 k-points): from 8 s (bands at 10 k-points) to 15 s (bands at 76 k-points) on 4 vCPUs (Intel Xeon), summing to 41 s.", "Together these used 5.7 vCPU-minutes."]}}